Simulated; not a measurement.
{"formula": "Cu3Ga3SiSe8", "space_group": "P-4", "property": "point defect", "of": {"defect": "F on Se's site", "site": ["Se", "4h", 0.2479, 0.2488, 0.3895]}, "method": {"name": "r²SCAN supercell at one k-point, searched from several starting structures in PBEsol, corrected for its size, and set against HSE06's band edges", "program": "VASP 6.6.1, with our DFT code for the band edges and the permittivity, and pydefect 0.10.1 for the correction"}, "notes": ["Charges from +1 to −1 were calculated, in a supercell of 60 atoms whose images lie 11.2 Å apart. There, at one mean-value k-point, away from Γ, VASP relaxed twelve defect structures with PBEsol, and then, with r²SCAN, the best at each charge that the defect held. A relaxation stops, often at its first step in the second functional, once it is predicted to gain under 4 meV more in the first or 8 meV in the second, and that gain is counted. One that runs out of steps may have up to 50 meV left. The size correction (after Kumagai and Oba) uses a static permittivity of 10.4 to 11.1 by axis. Of two sites it is on the one that is lowest at a charge of +1, by 0.65 eV in PBEsol. Its other charges were started only there, and on another site its levels may differ.", "F₂ is taken as no richer than at 1000 K and 1 bar, and all else is at 0 K.", "Only the nearest neighbours are listed, so longer bonds may be left out.", "The remaining notes are on the crystal's structure and ground state.", "r²SCAN puts Cu's and Ag's filled d levels too high, so such a compound's gap is typically 0.6 to 1.1 eV too narrow, and can close."], "structure": {"cell": {"a": 5.612, "c": 10.688}, "sites": [["Cu", "1a", 0, 0, 0], ["Cu", "2g", 0, 0.5, 0.2611], ["Ga", "1c", 0.5, 0.5, 0], ["Ga", "2g", 0, 0.5, 0.7418], ["Si", "1b", 0, 0, 0.5], ["Se", "4h", 0.2479, 0.2488, 0.3895], ["Se", "4h", 0.247, 0.7483, 0.1297]], "relaxed_in": "r²SCAN", "starting_structure": "a calculated one from the Materials Project"}, "values": {"host_band_gap_eV": 1.98, "stable_charges": [1, 0, -1], "transition_levels": [{"charges": "+1/0", "above_valence_band_eV": 1.25, "below_conduction_band_eV": 0.74}, {"charges": "0/-1", "above_valence_band_eV": 1.69, "below_conduction_band_eV": 0.29}], "formation_energy_with_fermi_level_at_valence_band_top_eV": {"+1": 0.57, "0": 1.82, "-1": 3.51}, "formation_energy_with_fermi_level_in_mid_gap_eV": 1.56, "growth_for_these_energies": {"favours_the_defect": "most", "chemical_potentials_from_elements_at_0_K_eV": {"F": -4.23, "Se": -0.79}, "in_equilibrium_with": ["the phases into which the crystal would decompose, in its place", "elemental Si", "solid SiSe₂ (structure by analogy)", "solid SiF₄ from the Materials Project"]}, "unpaired_electrons": {"+1": 0, "0": 1, "-1": 0}, "capture_of_a_carrier": {"charge_before": 0, "captures": "hole", "zero_phonon_line_eV": 1.24, "relaxation_energy_eV": 0.5, "mean_phonon_energy_meV": 14, "huang_rhys_factor": 35.8, "classical_barrier_to_nonradiative_capture_eV": 0.28, "emission_peak_if_radiative_eV": 0.75, "emission_width_at_300_K_eV": 0.38}}, "ground_state": {"method": "r²SCAN", "program": "our DFT code", "energy_above_hull_meV_per_atom": 6, "magnetic_order": "none"}, "notes_on_the_results": {"notes": ["Aligned by the mean electrostatic potential, HSE06's valence-band top lies 0.57 eV below r²SCAN's, and its conduction-band bottom 0.20 eV above r²SCAN's, whose gap is 1.21 eV with the supercell's settings. Unless it is said below, a deep level stays put while those edges move, so its depth changes by that edge's shift.", "At a charge of +1, it has 1 Si at 1.63 Å, where Se had 1 Si at 2.30 Å, 1 Cu at 2.41 Å and 1 Ga at 2.43 Å (of which 1 Cu is now 3.44 Å away and 1 Ga is now 3.12 Å away), and lies 0.8 Å off the site. At a charge of 0, with one unpaired electron and 42% of the atoms' spin on one Ga, it has 1 Si at 1.63 Å, where Se had 1 Si at 2.30 Å, 1 Cu at 2.41 Å and 1 Ga at 2.43 Å (of which 1 Cu is now 3.26 Å away and 1 Ga is now 2.74 Å away), and lies 0.9 Å off the site. At a charge of −1, it has 1 Si at 1.68 Å and 1 Cu at 2.37 Å, where Se had 1 Si at 2.30 Å, 1 Cu at 2.41 Å and 1 Ga at 2.43 Å (of which 1 Ga is now 2.86 Å away), and lies 1.0 Å off the site.", "These energies put the crystal 6 meV per atom above its competing phases of other formulas, which is within the functional's error, so it is taken as level with them, which narrows the chemical potentials' range or fixes them.", "At a charge of 0 the defect can capture a hole from the valence-band top, which frees 1.24 eV. The atoms then move, by 6.8 amu^½ Å in mass-weighted distance, and give 0.50 eV to phonons, so the emission peaks at 0.75 eV. By the forces that set off that motion, the phonons' mean energy is 14 meV, and so the Huang–Rhys factor is 36. That makes the band 0.20 eV wide at half its height in the cold, and 0.38 eV at 300 K. The two states' parabolas cross 0.28 eV up, which is the classical barrier to capture without light. Any error in HSE06's gap passes into these energies. Stiff modes rule the phonons' mean energy, so the Huang–Rhys factor is a lower bound. In our tests in GaN, this method's emission peaks were 0.15 to 0.9 eV too low."], "on_the_method": {"known_error": "Twenty donors' levels were 0.15 eV from measured ones on average, but the seven deeper than 0.1 eV were 0.4 off and the worst 1.4; formation energies were 0.5 eV off for Schottky and Frenkel pairs, nearly all in halides, and a like calculation of neutral oxygen vacancies was 0.8 eV off."}}, "run_times": {"this_property": ["Our DFT code, r²SCAN single point (15 atoms, 36 k-points): 15 s on 4 vCPUs (Intel Xeon).", "Our DFT code, HSE06 single point with band energies (15 atoms, 75 k-points, bands at 2 k-points): 3.5 min on 16 vCPUs (AMD EPYC).", "Our DFT code, r²SCAN single point with band energies (15 atoms, 75 k-points, bands at 4 k-points): 22 s on 4 vCPUs (Intel Xeon).", "Our DFT code, r²SCAN DFPT Γ-point phonons, permittivity and Born charges with their ground state (15 atoms, 64 k-points, 216-point k-mesh for the density and further k-points of its own for the field's response): 3.0 min on 16 vCPUs (Intel Xeon).", "pydefect, finite-size charge corrections, 13 runs: 1 to 3 s each on 4 vCPUs (AMD EPYC), summing to 29 s.", "Its runs, timed or not, include those on the perfect crystal, and any on an element, but not those behind its hull of competing phases."]}}